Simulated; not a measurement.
{"formula": "La14YMg", "space_group": "Amm2", "property": "magnetic ground state among collinear orders", "method": {"name": "r²SCAN", "program": "dft", "known_error": "On metals with no moment on V to Ni or in an f shell in our tests, it told rightly whether a magnet has a net moment or is an antiferromagnet in 4 of 7, gave moments to 7 of 18 that have no magnetic order, and made weak magnets' moments several times too large. Its competing phases and elements may have used any of our builds. Put on one zero, their energies agreed within 0.13 meV per atom in nine of ten, but about one magnetic run in fifty ended in another state."}, "notes": ["The moments are spins alone, and a site's is that within a sphere whose radius is about 0.4 of its atom's shortest bond.", "A label such as La1 counts that element's sites, in the structure's order.", "The polarisation is averaged over about 0.1 eV."], "caution": "Some of these results are doubtful; see the notes after them.", "structure": {"cell": {"a": 11.638, "b": 8.779, "c": 11.343}, "sites": [["La", "2a", 0, 0, 0], ["La", "2a", 0, 0, 0.4065], ["La", "4c", 0.2363, 0, 0.6228], ["La", "4c", 0.2685, 0, 0.2032], ["La", "4d", 0, 0.2211, 0.7017], ["La", "4e", 0.5, 0.2112, 0.6948], ["La", "8f", 0.2552, 0.2127, 0.9154], ["Y", "2b", 0.5, 0, 0.4272], ["Mg", "2b", 0.5, 0, 0.9721]], "relaxed_in": "r²SCAN", "starting_structure": "a calculated one from the Alexandria database"}, "values": {"magnetic_order": "ferromagnetic", "kind_of_order_is_decided_in_this_method": true, "net_moment_μB_per_formula_unit": 0.43, "magnetisation_T": 0.009, "site_moments_μB": {"La1": 0.13, "La2": 0.05, "La5": 0.06, "Y": -0.06}, "spin_polarisation_at_fermi_level_percent": 2, "list_of_orders": [{"order": "parallel spins", "energy_meV_per_magnetic_atom": 0}, {"order": "no moments", "energy_meV_per_magnetic_atom": 13.6}]}, "ground_state": {"method": "r²SCAN", "program": "dft", "energy_above_hull_meV_per_atom": 29}, "notes_on_the_results": {"notes": ["By their coarse meshes of k-points, the list's energies can be several meV off.", "DFT often gives a metal weak moments that the real one lacks, so this one's may not be real.", "This is the lowest state found from 14 collinear starts. The list's distances and energies, per magnetic atom, are from rougher runs with fewer k-points, on the structure relaxed from parallel spins. With the two compared states relaxed and with the full k-points, the best other state lies 5.6 meV per magnetic atom higher. The atoms that count as magnetic here are 7% of the La."]}}